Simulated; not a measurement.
{"formula": "Sc5NbZn4", "space_group": "P4/mmm", "property": "optical response and colour of a metal", "method": {"name": "r²SCAN", "program": "dft", "known_error": "In our tests on 21 metals, its reflectance near 633 nm missed the measured one by 4 percentage points in the median, but by 19 to 28 in copper, TiN and AuAl₂, and in an earlier test by 38 in VN."}, "notes": ["The spectrum is that of independent particles, without local fields or spin–orbit coupling. The free electrons' damping isn't calculated, but taken as 0.1 eV. The transitions between bands are smeared by 0.1 eV, and their lifetimes, which would smooth peaks and dips, are left out.", "A reflectance is a flat surface's at normal incidence, and the colour is that of its mirror reflection in daylight. They and ε are means over polarisations. The film is free-standing and has that mean ε, and the sunlight is AM1.5G. The sphere is far smaller than the wavelength, and a value for a range is a mean over photon energy.", "The lowest plasmon is taken as the first energy at which ε₁ rises through zero with an ε₂ under 2, or under 5 if that zero is sharp. The strongest peak of energy loss can lie far higher. Over 8 eV ε₁ often grazes zero, so the plasmon can be many eV wide, and another zero could have counted. Its energy hasn't been tested against measurement."], "structure": {"cell": {"a": 3.253, "c": 17.847}, "sites": [["Sc", "1a", 0, 0, 0], ["Sc", "2g", 0, 0, 0.1916], ["Sc", "2g", 0, 0, 0.3866], ["Nb", "1d", 0.5, 0.5, 0.5], ["Zn", "2h", 0.5, 0.5, 0.0957], ["Zn", "2h", 0.5, 0.5, 0.2885]], "relaxed_in": "r²SCAN", "starting_structure": "a calculated one from the Alexandria database"}, "values": {"unscreened_plasma_energy_of_free_electrons_eV": 3.87, "least_unscreened_plasma_energy_over_polarisations_eV": 3.01, "polarisation_of_plasmon_and_onset": "across c", "lowest_plasmon_eV": 14.08, "interband_onset_eV": null, "reflectance_percent": {"450 nm": 48, "550 nm": 47, "633 nm": 48, "650 nm": 49}, "permittivity_at_633_nm": {"ε1": 1.5, "ε2": 16}, "interband_ε2": {"0.5 eV": 50, "0.75 eV": 24, "1 eV": 17, "1.25 eV": 15, "1.5 eV": 17, "2 eV": 16, "3 eV": 12, "5 eV": 6.9}, "colour_CIELAB": {"L*": 75, "a*": -1, "b*": 0, "C*": 1}, "sunlight_absorbed_by_an_opaque_piece_percent": 46, "daylight_through_a_10_nm_film_percent": 28, "width_of_hyperbolic_range_eV": 0.0, "absorption_of_a_small_sphere_in_water_um2_per_um3": {"400 to 700 nm": 17, "700 to 1350 nm": 7.7}, "mean_interband_ε2_from_800_to_2500_nm": 21}, "ground_state": {"method": "r²SCAN", "program": "dft", "energy_above_hull_meV_per_atom": 61, "magnetic_order": "none"}, "notes_on_the_results": {"notes": ["The free electrons' plasma energy is 3.87 eV (4.2 across c and 3.0 along c). The plasmon is given for light polarised across c, where the crystal conducts best. That polarisation's ε₁ first rises through zero at 1.39 eV, but with an ε₂ of 15 that is too damped to count as a plasmon. The lowest zero that is sharp, or has little loss, is the plasmon at 14.08 eV.", "Up to 8 eV, the mean ε₂ of the transitions between bands has a local peak of 8.1 at 6.2 eV. For light polarised across c, the ε₂ of the transitions between bands is already over 1 at 0.3 eV, the lowest energy that is looked at, so no onset is given. A clear window, in which it stays under 1 just above the plasmon, is looked for only where the plasmon lies under 5 eV.", "The absorption of a small sphere of it in water has no strong, clear peak between 0.5 and 5 eV, but rises to 73 μm² per μm³ by 5 eV. The sphere's plasmon needs ε₁ near −3.5 and a small ε₂.", "From 2.45 eV to 2.99 eV, ε₁ is negative for one polarisation and positive for another, and that is the widest of several such stretches. But to count as hyperbolic it has to be larger in size than ε₂ in both, and no such range is 0.05 eV wide. Within that stretch it comes nearest at 2.80 eV, where ε is −1.5 + 12i across c and 1.5 + 14i along c."]}, "run_times": {"this_property": ["r²SCAN single point with independent-particle optics (10 atoms, 507 k-points, 147 bands, k·p interpolation between the k-points): 90 s on 4 vCPUs (AMD EPYC)."]}}